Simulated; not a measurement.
{"formula": "CuAg8Ga2", "space_group": "C2/m", "property": "optical response and colour of a metal", "method": {"name": "r²SCAN", "program": "dft", "known_error": "In our tests on 21 metals, its reflectance near 633 nm missed the measured one by 4 percentage points in the median, but by 19 to 28 in copper, TiN and AuAl₂, and in an earlier test by 38 in VN."}, "notes": ["The spectrum is that of independent particles, without local fields or spin–orbit coupling. The free electrons' damping isn't calculated, but taken as 0.1 eV. The transitions between bands are smeared by 0.1 eV, and their lifetimes, which would smooth peaks and dips, are left out.", "A reflectance is a flat surface's at normal incidence, and the colour is that of its mirror reflection in daylight. They and ε are means over polarisations. The film is free-standing and has that mean ε, and the sunlight is AM1.5G. The sphere is far smaller than the wavelength, and a value for a range is a mean over photon energy.", "r²SCAN puts the filled d bands of Ag too high, so any transitions from them begin too low, in a true metal by some tenths of an eV.", "The lowest plasmon is taken as the first energy at which ε₁ rises through zero with an ε₂ under 2, or under 5 if that zero is sharp."], "structure": {"cell": {"a": 14.391, "b": 4.123, "c": 6.402, "beta": 106.81}, "sites": [["Cu", "2a", 0, 0, 0], ["Ag", "4i", 0.0925, 0, 0.4504], ["Ag", "4i", 0.1784, 0, 0.9199], ["Ag", "4i", 0.362, 0, 0.8085], ["Ag", "4i", 0.4543, 0, 0.2651], ["Ga", "4i", 0.2766, 0, 0.356]], "relaxed_in": "r²SCAN", "starting_structure": "a calculated one from the Alexandria database"}, "values": {"unscreened_plasma_energy_of_free_electrons_eV": 7.1, "least_unscreened_plasma_energy_over_polarisations_eV": 6.82, "polarisation_of_plasmon_and_onset": "none, as they are those of the mean ε", "lowest_plasmon_eV": null, "interband_onset_eV": null, "reflectance_percent": {"450 nm": 69, "550 nm": 73, "633 nm": 79, "650 nm": 80}, "permittivity_at_633_nm": {"ε1": -17, "ε2": 10}, "interband_ε2": {"0.5 eV": 101, "0.75 eV": 50, "1 eV": 29, "1.25 eV": 19, "1.5 eV": 14, "2 eV": 9.6, "3 eV": 5.9, "5 eV": 3.7}, "plasmonic_quality_−ε1/ε2_at_633_nm": 1.6, "colour_CIELAB": {"L*": 89, "a*": 1, "b*": 4, "C*": 4}, "sunlight_absorbed_by_an_opaque_piece_percent": 19, "daylight_through_a_10_nm_film_percent": 32, "width_of_hyperbolic_range_eV": 0.0, "absorption_of_a_small_sphere_in_water_um2_per_um3": {"400 to 700 nm": 20, "700 to 1350 nm": 2.1}, "mean_interband_ε2_from_800_to_2500_nm": 37}, "ground_state": {"method": "r²SCAN", "program": "dft", "energy_above_hull_meV_per_atom": 66, "magnetic_order": "none"}, "notes_on_the_results": {"notes": ["The free electrons' plasma energy is 7.10 eV (7.2 along b, 7.2 nearly perpendicular to the bc plane and 6.8 at 3° from c). The mean ε₁ first rises through zero at 8.34 eV, but with an ε₂ of 2.1 that is too damped to count as a plasmon. With such a loss a zero counts only if its width is under a fifth of its energy, and this one's width is more than that energy. The mean ε has no plasmon up to 22 eV.", "The mean ε₂ of the transitions between bands is already over 1 at 0.3 eV, the lowest energy that is looked at, so no onset is given.", "The absorption of a small sphere of it in water has no strong, clear peak between 0.5 and 5 eV, but rises to 118 μm² per μm³ by 5 eV. The sphere's plasmon needs ε₁ near −3.5 and a small ε₂."]}, "run_times": {"this_property": ["r²SCAN single point with independent-particle optics (11 atoms, 384 k-points, 155 bands, k·p interpolation between the k-points): 1.8 min on 16 vCPUs (Intel Xeon)."]}}